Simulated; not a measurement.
{"formula": "FeSn2", "space_group": "I4/mcm", "property": "surface energy and work function", "of": {"face": "(1 0 0)", "termination": "Sn, with Fe at 1.06 Å beneath it as cut"}, "method": {"name": "r²SCAN on a slab", "program": "dft", "known_error": "In our r²SCAN tests on four faces of Fe and Ni, work functions were 0.25 to 1.0 eV too low, and Fe's mean surface energy matched measurement; other magnets' are untested."}, "notes": ["The slab was started in the crystal's magnetic order, and no other was tried at the face.", "The surface stress is rough: in our test on one face of a metal, it went from 0.8 to 1.9 N/m with the mesh and the thickness.", "The moments are sizes, for each element's outermost atoms, however deep those lie. Each is within a sphere whose radius is about 0.4 of its atom's shortest bond, so a change in that bond at the face changes the value by that alone.", "The cut breaks 34.3 Sn–Sn (3.13 to 3.50 Å) and 22.9 Fe–Sn (2.81 Å) bonds per nm², for the two new faces together.", "The slab is bare and stoichiometric. A learned potential (PET-OMat) chose its cut and starting positions, from which r²SCAN relaxed it. A reconstruction may have been missed, and no other thickness was tried.", "The values leave out spin–orbit coupling.", "The remaining notes are on the crystal's structure and ground state.", "r²SCAN puts the magnetic metals Cr, Fe and Co too low in energy beside many of their compounds, so one that has been made can seem unstable, most of all where that element is among its competing phases. r²SCAN puts grey tin, the reference for Sn, about 0.1 eV per atom too far below white tin, the metal (against the real difference in Mehl et al., arXiv:2010.07168). So a metal's formation energy can be about 0.1 eV too high for each Sn atom, as our fit to measured intermetallics also finds, with a wide scatter. That changes its energy above the hull only where elemental Sn is a competing phase.", "r²SCAN can give a metal moments that are too large, or that the real one lacks, and can choose the wrong order."], "structure": {"cell": {"a": 6.589, "c": 5.311}, "sites": [["Fe", "4a", 0, 0, 0.25], ["Sn", "8h", 0.1611, 0.6611, 0]], "relaxed_in": "r²SCAN", "starting_structure": "a measured one from the Crystallography Open Database", "slab": {"atoms": 24, "thickness_A": 13.2, "surface_cell": {"a": 5.31, "b": 6.59, "gamma": 90.0}}}, "values": {"surface_energy_J_per_m2": 0.97, "work_function_eV": 4.47, "tensile_surface_stress_averaged_over_directions_N_per_m": 1.0, "outer_atoms_move_out_from_slab_middle_A": {"Sn": 0.08}, "moment_within_spheres_of_topmost_atoms_μB": {"Fe": 2.49}, "their_moment_within_spheres_in_the_crystal_μB": {"Fe": 2.5}}, "ground_state": {"method": "r²SCAN", "program": "dft", "energy_above_hull_meV_per_atom": 124, "magnetic_order": "antiferromagnetic"}, "run_times": {"this_property": ["The learned potential PET-OMat, first guess at the structure, which DFT may not use (12 atoms): 8 s on 4 vCPUs (Intel Xeon).", "The learned potential PET-OMat, screening and relaxations of candidate slabs, 3 runs (at most 96 atoms): from 31 s (1 face) to 1.9 min (13 faces) on 16 vCPUs, summing to 3.0 min.", "r²SCAN relaxation in a fixed cell, 4 runs (spin-polarised, cell with vacuum): from 4.8 min (24 atoms, 42 k-points, 5 steps) to 26 min (36 atoms, 28 k-points, 7 steps) on 16 vCPUs, summing to 57 min.", "r²SCAN single point, 7 runs (spin-polarised): from 44 s (12 atoms, 990 k-points) to 9.5 min (36 atoms, 66 k-points, cell with vacuum) on 16 vCPUs (AMD EPYC), summing to 34 min.", "Together these used 25 vCPU-hours.", "These runs were for 4 cuts of its faces together."]}}